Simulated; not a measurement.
{"formula": "PtO", "space_group": "P4_2/mmc", "property": "surface energy and work function", "of": {"face": "(1 1 0)", "termination": "half a plane of O, with Pt at 1.11 Å beneath it as cut"}, "method": {"name": "r²SCAN on a slab", "program": "dft", "known_error": "In our r²SCAN tests, work functions were 0.2 eV too low on average and up to 0.7 (37 faces of 16 crystals), and five elements' mean surface energies within 21% of measurement; compounds' are untested."}, "notes": ["The surface stress is rough: in our test on one face of a metal, it went from 0.8 to 1.9 N/m with the mesh and the thickness.", "The cut leaves half of one plane on each side, and a face that ends in a whole plane can have very different values.", "The cut breaks 17.2 Pt–O (2.04 Å) bonds per nm², for the two new faces together.", "The slab is bare and stoichiometric. A learned potential (PET-OMat) chose its cut and starting positions, from which r²SCAN relaxed it. A reconstruction may have been missed, and no other thickness was tried.", "The values leave out spin–orbit coupling."], "caution": "The crystal's structure or ground state is in some doubt; see the notes after the results.", "values": {"surface_energy_J_per_m2": 1.39, "work_function_eV": 6.19, "tensile_surface_stress_averaged_over_directions_N_per_m": 2.0, "outer_atoms_move_out_from_slab_middle_A": {"O": -0.4}}, "structure": {"cell": {"a": 3.125, "c": 5.276}, "sites": [["Pt", "2c", 0, 0.5, 0], ["O", "2e", 0, 0, 0.25]], "relaxed_in": "r²SCAN", "starting_structure": "a calculated one from the Materials Project", "slab": {"atoms": 56, "thickness_A": 15.5, "surface_cell": {"a": 5.28, "b": 8.84, "gamma": 90.0}}}, "ground_state": {"method": "r²SCAN", "program": "dft", "energy_above_hull_meV_per_atom": 106, "magnetic_order": "none"}, "notes_on_the_results": {"notes": ["The remaining notes are on the crystal's structure and ground state.", "The ground state's bands, in r²SCAN, touch or overlap only slightly, and that functional can close a real gap.", "Spin–orbit coupling takes the ground state's density of states at the Fermi level from 0.12 to 0.10 per eV per atom."]}, "run_times": {"this_property": ["The learned potential PET-OMat, first guess at the structure, which DFT may not use (4 atoms): 7 s on 4 vCPUs (AMD EPYC).", "The learned potential PET-OMat, screening and relaxations of candidate slabs, 4 runs (at most 112 atoms): from 41 s (1 face) to 5.0 min (12 faces) on 16 vCPUs (AMD EPYC), summing to 7.8 min.", "r²SCAN relaxation in a fixed cell, 3 runs (cell with vacuum): from 29 s (24 atoms, 72 k-points, 6 steps) to 65 s (56 atoms, 35 k-points, 6 steps) on 16 vCPUs (AMD EPYC), summing to 2.4 min.", "r²SCAN single point, 4 runs: from 15 s (8 atoms, 2,310 k-points) to 75 s (56 atoms, 77 k-points, cell with vacuum) on 16 vCPUs (AMD EPYC), summing to 2.8 min.", "r²SCAN single point, 2 runs: 31 s (8 atoms, 2,268 k-points) and 34 s (4 atoms, 4,050 k-points) on 4 vCPUs (AMD EPYC).", "Together these used 3.5 vCPU-hours.", "These runs were for 3 cuts of its faces together."]}}